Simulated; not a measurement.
{"formula": "Cs2PbO3", "space_group": "Cmcm", "property": "electric field gradients and quadrupole couplings", "method": {"name": "r²SCAN", "program": "dft", "known_error": "In our tests on 74 crystals, 83 quadrupole couplings of various elements lay typically 10% from the measured ones, and within 25% four times in five, though small ones can be far off."}, "notes": ["The gradients are for atoms at rest. Vzz is the tensor's principal value of largest size. A coupling is the size of eQVzz/h, for the isotope's tabulated quadrupole moment Q (Stone, IAEA, INDC(NDS)-0833, 2021). A site's number counts its element's sites in the structure's order.", "Spin–orbit coupling is left out, which can move the gradients at and beside Pb. In our tests it moved some heavy elements' by next to nothing, and Bi's in Bi₂Se₃ by over half.", "We haven't compared a gradient at Pb with measurement, so the known error doesn't cover it.", "The remaining notes are on the crystal's structure and ground state.", "The gap in r²SCAN is typically 20 to 30% too narrow, by our tests."], "values": {"sites": {"Cs": {"Vzz_1e21_V_per_m2": -5.93, "asymmetry": 0.29, "isotope": "133Cs", "quadrupole_coupling_size_MHz": 0.492, "highest_NQR_line_MHz": 0.104}, "Pb": {"Vzz_1e21_V_per_m2": -15.8, "asymmetry": 0.73}, "O1": {"Vzz_1e21_V_per_m2": 13.5, "asymmetry": 0.02, "Vzz_axis": "along b (towards a neighbouring Pb)", "isotope": "17O", "quadrupole_coupling_size_MHz": 8.37, "highest_NQR_line_MHz": 2.51}, "O2": {"Vzz_1e21_V_per_m2": -8.16, "asymmetry": 0.75, "Vzz_axis": "at 90° to its shortest bond (to Pb)", "isotope": "17O", "quadrupole_coupling_size_MHz": 5.05, "highest_NQR_line_MHz": 1.39}}}, "structure": {"cell": {"a": 11.377, "b": 7.846, "c": 6.087}, "sites": [["Cs", "8g", 0.1627, 0.146, 0.25], ["Pb", "4c", 0, 0.5888, 0.25], ["O", "4c", 0, 0.8489, 0.25], ["O", "8e", 0.3757, 0, 0]], "relaxed_in": "r²SCAN", "starting_structure": "a calculated one from the Materials Project"}, "ground_state": {"method": "r²SCAN", "program": "dft", "energy_above_hull_meV_per_atom": 0, "magnetic_order": "none"}, "notes_on_the_results": {"notes": ["By Löwdin's projections, O1's p orbital along the axis of Vzz holds 1.40 electrons, and the two across it 1.76 each on average; O2's p orbital along the axis of Vzz holds 1.79 electrons, and the two across it 1.56 each on average. These counts move charge from anions to cations, so they compare only between sites with like neighbours, and to about 0.03 electron. In our tests such counts followed large changes of a gradient, but not always those of about 10%.", "The remaining notes are on the crystal's structure and ground state.", "The crystal's relaxation began in space group Cmc2_1 with 12 atoms in the primitive cell, and ended within 0.03 Å of the higher symmetry of space group Cmcm."]}, "run_times": {"this_property": ["r²SCAN single point with electric field gradients (12 atoms, 144 k-points): 17 s on 4 vCPUs (AMD EPYC).", "r²SCAN single point (12 atoms, 144 k-points): 29 s on 4 vCPUs (AMD EPYC).", "Together these used 3.1 vCPU-minutes."]}}